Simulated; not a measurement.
{"formula": "La2Au", "space_group": "Cmc2_1", "property": "Mössbauer parameters", "of": {"nucleus": "197Au"}, "method": {"name": "r²SCAN", "program": "dft", "known_error": "Those of linear gold(I) were 11 to 38% too small, and those of square-planar gold(III) up to 1.9 mm/s off, most of all where the measured one is near zero. These runs use the DFT code's usual PAW data, as the ground state did."}, "notes": ["The hyperfine field rests on the calculated magnetic order, leaves out its orbital and dipolar parts, which can be as large, and isn't given as a value. It has hardly been tested at this nucleus, and may be several times off.", "Spin–orbit coupling is left out, which can move the gradients at and beside Au. In our tests it moved some heavy elements' by next to nothing, and Bi's in Bi₂Se₃ by over half.", "The gradients are those of the magnetic state, whose order, uneven filling of the orbitals or slight distortion can give a site a gradient or an asymmetry that the structure's symmetry forbids.", "The line was fitted to shifts from −1.47 to +2.45 mm/s, so one outside that range may be further off."], "caution": "The crystal's structure or ground state is in some doubt; see the notes after the results.", "structure": {"cell": {"a": 4.041, "b": 13.273, "c": 7.208}, "sites": [["La", "4a", 0, 0.0211, 0], ["La", "4a", 0, 0.2921, 0.1949], ["Au", "4a", 0, 0.3829, 0.7718]], "relaxed_in": "r²SCAN", "starting_structure": "a calculated one from the Alexandria database"}, "values": {"sites": {"Au": {"isomer_shift_mm_per_s": null, "quadrupole_splitting_mm_per_s": 2.04, "Vzz_1e21_V_per_m2": 18.4, "asymmetry": 0.53, "Vzz_axis": "along a", "contact_hyperfine_field_T": null}}}, "ground_state": {"method": "r²SCAN", "program": "dft", "energy_above_hull_meV_per_atom": 28, "magnetic_order": "antiferromagnetic"}, "notes_on_the_results": {"notes": ["The parameters are for atoms at rest. Velocities are for the γ ray of 77.3 keV. The splitting has the sign of eQVzz, for the ground level's tabulated quadrupole moment Q of +547 mb (Stone, IAEA, INDC(NDS)-0833, 2021).", "At Au the isomer shift comes out as +7.74 mm/s.", "At Au the calculation gives a contact hyperfine field of size 13.5 T.", "The isomer shift is against a source in Pt, from the density at the nucleus by a straight line that is fitted to the measured shifts of 12 sites. It misses those by nearly a fifth of their range, so the shift isn't given as a value.", "The remaining notes are on the crystal's structure and ground state.", "The crystal lies 28 meV per atom above another structure of this formula, one from the Materials Project in space group Pnma.", "Only some starts reach its moments, and DFT often gives such a metal moments that the real one lacks, so this one's may not be real."]}, "run_times": {"this_property": ["r²SCAN single point with electric field gradients (6 atoms, 2,058 k-points, spin-polarised): 3.3 min on 16 vCPUs (AMD EPYC).", "r²SCAN single point with electric field gradients on a coarser k-mesh as a check (6 atoms, 1,120 k-points, spin-polarised): 2.4 min on 16 vCPUs (Intel Xeon).", "Together these used 92 vCPU-minutes."]}}